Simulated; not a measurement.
{"formula": "Ti8C3P2N3", "space_group": "P-3m1", "property": "electric field gradients and quadrupole couplings", "method": {"name": "r²SCAN", "program": "dft", "known_error": "In our tests on 74 crystals, 83 quadrupole couplings of various elements lay typically 10% from the measured ones, and within 25% four times in five, though small ones can be far off."}, "notes": ["The gradients are for atoms at rest. Vzz is the tensor's principal value of largest size. A coupling is the size of eQVzz/h, for the isotope's tabulated quadrupole moment Q (Stone, IAEA, INDC(NDS)-0833, 2021). A site's number counts its element's sites in the structure's order."], "structure": {"cell": {"a": 3.094, "c": 21.282}, "sites": [["Ti", "2c", 0, 0, 0.1704], ["Ti", "2c", 0, 0, 0.3341], ["Ti", "2d", "1/3", "2/3", 0.0568], ["Ti", "2d", "1/3", "2/3", 0.4423], ["C", "1a", 0, 0, 0], ["C", "2d", "1/3", "2/3", 0.8818], ["P", "2d", "1/3", "2/3", 0.2531], ["N", "1b", 0, 0, 0.5], ["N", "2d", "1/3", "2/3", 0.6124]], "relaxed_in": "r²SCAN", "starting_structure": "a calculated one from the Open Quantum Materials Database"}, "values": {"sites": {"Ti1": {"Vzz_1e21_V_per_m2": 0.71, "asymmetry": 0.0, "isotope": "49Ti", "quadrupole_coupling_size_MHz": 4.27, "highest_NQR_line_MHz": 0.915}, "Ti2": {"Vzz_1e21_V_per_m2": -0.14, "asymmetry": 0.0, "isotope": "49Ti", "quadrupole_coupling_size_MHz": 0.855, "highest_NQR_line_MHz": 0.183}, "Ti3": {"Vzz_1e21_V_per_m2": 0.11, "asymmetry": 0.0, "isotope": "49Ti", "quadrupole_coupling_size_MHz": 0.669, "highest_NQR_line_MHz": 0.143}, "Ti4": {"Vzz_1e21_V_per_m2": 0.41, "asymmetry": 0.0, "isotope": "49Ti", "quadrupole_coupling_size_MHz": 2.44, "highest_NQR_line_MHz": 0.523}, "C1": {"Vzz_1e21_V_per_m2": 0.44, "asymmetry": 0.0}, "C2": {"Vzz_1e21_V_per_m2": 0.36, "asymmetry": 0.0}, "P": {"Vzz_1e21_V_per_m2": -3.43, "asymmetry": 0.0}, "N1": {"Vzz_1e21_V_per_m2": -0.69, "asymmetry": 0.0, "Vzz_axis": "along c", "isotope": "14N", "quadrupole_coupling_size_MHz": 0.339, "highest_NQR_line_MHz": 0.254}, "N2": {"Vzz_1e21_V_per_m2": -0.14, "asymmetry": 0.0, "Vzz_axis": "along c", "isotope": "14N", "quadrupole_coupling_size_MHz": 0.071, "highest_NQR_line_MHz": 0.053}}}, "ground_state": {"method": "r²SCAN", "program": "dft", "energy_above_hull_meV_per_atom": 65, "magnetic_order": "none"}, "notes_on_the_results": {"notes": ["By Löwdin's projections, N1's p orbital along the axis of Vzz holds 1.45 electrons, and the two across it 1.44 each on average; N2's p orbital along the axis of Vzz holds 1.43 electrons, and the two across it 1.43 each on average. These counts move charge from anions to cations, so they compare only between sites with like neighbours, and to about 0.03 electron. In our tests an imbalance of under 0.2 electron followed the gradient poorly.", "At Ti1, Ti2, Ti3, Ti4, C1, C2 and P, a coarser mesh of k-points may change the gradient by up to a quarter, or by 0.04 × 10²¹ V/m² where it is small."]}, "run_times": {"this_property": ["r²SCAN single point with electric field gradients, 2 runs (16 atoms): 8 s (729 k-points) and 12 s (1,089 k-points) on 16 vCPUs (AMD EPYC).", "r²SCAN single point (16 atoms, 729 k-points): 11 s on 16 vCPUs (AMD EPYC).", "Together these used 8.3 vCPU-minutes."]}}